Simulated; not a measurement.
{"formula": "ErAu", "space_group": "Pm-3m", "property": "relaxed structure and ground state", "method": {"name": "rVV10", "program": "VASP 6.6.1", "in_general": "The crystal is relaxed with density functional theory in VASP, a plane-wave PAW code, using rVV10, a nonlocal van der Waals functional, with spin. DFT starts from a learned potential's guess (PET-MAD or PET-OMat) where that lies near the starting structure, and from the starting structure too where the guess goes far. A few collinear magnetic orders are tried wherever a moment survives, and the relaxation keeps the starting symmetry unless such an order lowers it. All this is at 0 K, for perfectly ordered crystals, without zero-point energy, spin–orbit coupling or a Hubbard U. VASP gives the energies, forces and stresses, and our own optimiser moves the atoms and the cell, with the stress corrected for the finite cutoff.", "caveats": ["Holding 4f in the core can leave false steps in formation energy against La and Lu, which keep it in the valence. We haven't measured them in rVV10. A frozen 4f shell overstates the lanthanides' contraction. In our r²SCAN tests against measured cells, insulators' volumes were typically 2% too large with Pr or Nd and 1 to 2% too small with Dy to Tm, against 0.5% too large with Y, La or Lu.", "Our PAW files hold the 4f electrons of Er in the core, as those of a trivalent ion, so its 4f moments and levels are left out unless a method treats that shell by name."]}, "notes": ["Er is calculated as trivalent, with its 4f electrons held in the core, so their moment and levels are left out.", "Holding 4f in the core can leave false steps in formation energy against La and Lu, which keep it in the valence. We haven't measured them in rVV10. A frozen 4f shell overstates the lanthanides' contraction. In our r²SCAN tests against measured cells, insulators' volumes were typically 2% too large with Pr or Nd and 1 to 2% too small with Dy to Tm, against 0.5% too large with Y, La or Lu."], "structure": {"cell": {"a": 3.59}, "sites": [["Er", "1a", 0, 0, 0], ["Au", "1b", 0.5, 0.5, 0.5]], "relaxed_in": "rVV10", "starting_structure": "a measured one from the Crystallography Open Database", "before_relaxation": {"space_group": "Pm-3m", "cell": {"a": 3.535}, "sites": [["Er", "1a", 0, 0, 0], ["Au", "1b", 0.5, 0.5, 0.5]]}}, "values": {"volume_Å3_per_atom": 23.13, "density_g_per_cm3": 13.08, "formation_energy_eV_per_atom": -0.891, "band_gap_eV": 0.0, "magnetic_order_without_4f_moments": "none"}, "measured": ["Measured at an unlisted temperature: a = 3.535 Å (McMasters et al., Journal of the Less Common Metals, 1971; COD 1510124). The relaxed volume is 4.7% larger."], "notes_on_the_results": {"notes": ["Relaxed ErAu: space group Pm-3m, 2 atoms in the primitive cell, 23.13 Å³ per atom, 13.08 g/cm³", "Neighbours: Er has 8 Au at 3.11 Å and 6 Er at 3.59 Å. Au has 8 Er at 3.11 Å and 6 Au at 3.59 Å.", "Formation energy: −0.891 eV per atom, from hcp Er (space group P6_3/mmc) and fcc Au (space group Fm-3m).", "Magnetism: no moments. No lower state came from starting with parallel or opposed spins. Er's 4f moment is left out, since its 4f electrons are held in the core.", "Band gap (rVV10): none, so it is a metal. The density of states at the Fermi level, averaged over about 0.1 eV, is 0.49 per eV per atom."]}, "run_times": {"this_calculation": ["VASP, rVV10 single point, 6 runs (light settings): from 15 s (2 atoms, 5×5×5 k-mesh, spin-polarised) to 51 s (4 atoms, 432 k-points, spin-polarised) on 16 vCPUs, summing to 2.9 min.", "The learned potential PET-OMat, finite-difference Hessian to precondition DFT's relaxation, 2 runs (2 atoms): 9 to 10 s each on 4 vCPUs (Intel Xeon).", "VASP, rVV10 relaxation, 2 runs (2 atoms, 3 steps): 32 s (11×11×11 k-mesh) and 46 s (2,916 k-points) on 16 vCPUs.", "VASP, rVV10 single point with band energies (2 atoms, 11×11×11 k-mesh, bands at 118 k-points): 29 s on 16 vCPUs (AMD EPYC).", "Together these used 76 vCPU-minutes."]}}